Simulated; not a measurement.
{"formula": "Rb6Cu2O5", "space_group": "Cm", "property": "magnetic ground state among collinear orders", "method": {"name": "r²SCAN", "program": "dft", "known_error": "On insulators without a U in our tests, it told rightly whether a magnet has a net moment or is an antiferromagnet in 124 of 135, missed measured ordered moments by 0.4 μB on average, and gave an order to 9 of 22 that really have none. Its competing phases and elements may have used any of our builds. Put on one zero, their energies agreed within 0.13 meV per atom in nine of ten, but about one magnetic run in fifty ended in another state."}, "notes": ["The moments are spins alone, and a site's is that within a sphere whose radius is about 0.4 of its atom's shortest bond.", "A label such as Cu1 counts that element's sites, in the structure's order.", "r²SCAN binds monovalent Cu in oxides too weakly against divalent Cu and the metal, by about 0.1 eV for each Cu atom in our test against measurement. So it makes Cu₂O unstable against CuO and Cu, though the real one is stable."], "caution": "Some of these results are doubtful; see the notes after them.", "values": {"magnetic_order": "ferromagnetic", "kind_of_order_is_decided_in_this_method": false, "net_moment_μB_per_formula_unit": 2.0, "magnetisation_T": 0.082, "site_moments_μB": {"Cu1": 0.55, "Cu2": 0.54, "O1": 0.25, "O2": 0.17, "O3": 0.13}, "list_of_orders": [{"order": "spins opposed in none of the Cu1–Cu2 pairs at 3.66 Å, none at 5.05 Å, all at 5.31 Å and all at 6.46 Å", "energy_meV_per_magnetic_atom": -0.1}, {"order": "spins opposed in none of the Cu1–Cu2 pairs at 3.66 Å, all at 5.05 Å, none at 5.31 Å and half at 6.46 Å", "energy_meV_per_magnetic_atom": 0.0}, {"order": "parallel spins", "energy_meV_per_magnetic_atom": 0}, {"order": "spins opposed in none of the Cu1–Cu2 pairs at 3.66 Å, none at 5.05 Å, all at 5.31 Å and none at 6.46 Å", "energy_meV_per_magnetic_atom": 0.0}, {"order": "spins opposed in all of the Cu1–Cu2 pairs at 3.66 Å, all at 5.05 Å, none at 5.31 Å and all at 6.46 Å", "energy_meV_per_magnetic_atom": 22}]}, "structure": {"cell": {"a": 7.072, "b": 11.809, "c": 6.799, "beta": 93.7}, "sites": [["Rb", "2a", 0, 0, 0], ["Rb", "2a", 0.2912, 0, 0.6251], ["Rb", "4b", 0.1368, 0.2902, 0.7936], ["Rb", "4b", 0.148, 0.2643, 0.2982], ["Cu", "2a", 0.4399, 0, 0.1339], ["Cu", "2a", 0.8417, 0, 0.5005], ["O", "2a", 0.6017, 0, 0.3597], ["O", "4b", 0.3333, 0.128, 0.0136], ["O", "4b", 0.4358, 0.3581, 0.5614]], "relaxed_in": "r²SCAN", "starting_structure": "a calculated one from the Open Quantum Materials Database"}, "ground_state": {"method": "r²SCAN", "program": "dft", "energy_above_hull_meV_per_atom": 35}, "notes_on_the_results": {"notes": ["By their coarse meshes of k-points, the list's energies can be several meV off.", "The magnetic order is undecided, since the lowest states are too close to rank with confidence. One of them has opposed spins and no net moment, and the values are for another. The pairs that O bridges at over 140° are Cu–O–Cu at 3.66 Å (155°).", "No state is clearly lower than this one, of those found from 14 collinear starts. The list's distances and energies, per Cu, are from rougher runs with fewer k-points, on the structure relaxed from parallel spins. With the full k-points, and relaxed only where that promised a gain, the best other state lies 0.1 meV per Cu lower. That is so slight that parallel spins are shown by convention. The gap depends on the order: in r²SCAN and on the same k-points, another state, with opposed spins and no net moment, has a gap that is 0.07 eV wider. The list leaves out further states, from +0.1 up.", "Without a U, the gap in r²SCAN of a compound with moments on an open d shell can be several times too narrow."]}}